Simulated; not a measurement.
{"formula": "MgSe", "space_group": "P6_3/m", "property": "lattice thermal conductivity", "of": {"temperature_K": 300}, "method": {"name": "the phonons' Boltzmann equation with three-phonon, four-phonon and isotope scattering, and wave-like tunnelling between branches, on forces from r²SCAN+rVV10", "program": "The DFT code, phono3py 4.13 and FourPhonon 1.3, with our own scripts for the force constants", "known_error": "In our test of r²SCAN near 300 K on 44 crystals that are bonded in three dimensions, it lay typically 13% above single crystals' measured values and 50% above polycrystals', and one in ten was off by a factor of 2."}, "notes": ["The conductivity is a mean over directions, for the perfect lattice as it is at 0 K, whether or not that survives to this temperature.", "The force constants were fitted to the forces in 90 randomly displaced supercells, with Born charges found by perturbation theory with r²SCAN.", "The strongest bonds set the cubic forces' share, which says little of a loosely held atom.", "The carriers' medians are weighted by the heat that each mode carries, and that of the free path needn't be the product of the other two. These medians follow whichever modes still carry the heat, so more scattering can raise them.", "The carriers' speed along a direction is only its part that way, and the figures that name no direction are of the mean.", "Branches are counted from the lowest at each wavevector.", "The phonons' mesh has 735 wavevectors, and a listed mode's share of the heat is that of all its equivalent wavevectors together. The modes nearest Γ also stand for the longer waves that the mesh misses, so their shares, and those of the lowest frequencies, depend on the mesh. The four-phonon rates are sampled at random, so the lifetime and share of a mode that is scattered mostly that way can be far off.", "Tunnelling between branches is in the conductivity, and is left out of the shares of the heat and of the medians.", "Wavevectors q are in the reciprocal axes of the conventional cell.", "The remaining notes are on the crystal's structure and ground state.", "The gap in r²SCAN+rVV10 is typically 20 to 30% too narrow, by our tests."], "values": {"conductivity_W_per_m_K": 4.1, "conductivity_by_axis_W_per_m_K": {"a": 2.8, "b": 2.8, "c": 6.8}, "isotopically_pure_conductivity_W_per_m_K": 4.2, "conductivity_in_100_nm_grains_W_per_m_K": 2.5, "conductivity_by_axis_within_one_100_nm_grain_W_per_m_K": {"a": 1.5, "b": 1.5, "c": 4.7}, "frequency_below_which_heat_is_carried_in_100_nm_grains_cm-1": {"50%": 51, "90%": 136}, "percent_of_heat_by_the_lowest_three_branches_in_100_nm_grains": 42, "lattice_thermal_diffusivity_mm2_per_s": 3.4, "isochoric_heat_capacity_MJ_per_m3_K": 1.21, "heat_carriers": {"median_free_path_nm": 43, "median_speed_km_per_s": 1.8, "median_lifetime_ps": 23, "percent_of_heat_capacity_that_carries_half_the_heat": 1.6}, "heat_carriers_along_the_best_direction": {"median_speed_km_per_s": 1.5, "median_lifetime_ps": 15, "percent_of_heat_capacity_that_carries_half_the_heat": 2.6}, "heat_carriers_along_the_worst_direction": {"median_speed_km_per_s": 1.3, "median_lifetime_ps": 43, "percent_of_heat_capacity_that_carries_half_the_heat": 0.29}, "frequency_below_which_heat_is_carried_cm-1": {"50%": 37, "90%": 114}, "percent_of_heat_by_frequency_cm-1": {"0 to 20": 19, "20 to 40": 34, "40 to 60": 18, "60 to 80": 9, "80 to 100": 5, "100 to 120": 6, "120 to 140": 3, "140 to 160": 1, "over 160": 5}, "percent_of_heat_by_branch": {"1": 20, "2": 24, "3": 16, "4": 7, "5": 5, "6": 5, "7 to 36": 24}, "modes_that_carry_the_most_heat": [{"branch": 2, "at": "q = (1/7, 0, 1/15)", "equivalent_wavevectors": 12, "frequency_cm-1": 15, "speed_km_per_s": 2.0, "lifetime_ps": 160, "percent_of_heat": 4.4}, {"branch": 3, "at": "q = (1/7, 0, 1/15)", "equivalent_wavevectors": 12, "frequency_cm-1": 33, "speed_km_per_s": 4.2, "lifetime_ps": 34, "percent_of_heat": 4.3}, {"branch": 3, "at": "q = (1/7, 0, 0)", "equivalent_wavevectors": 6, "frequency_cm-1": 23, "speed_km_per_s": 4.1, "lifetime_ps": 60, "percent_of_heat": 4.0}, {"branch": 2, "at": "q = (1/7, 0, 0)", "equivalent_wavevectors": 6, "frequency_cm-1": 11, "speed_km_per_s": 2.0, "lifetime_ps": 230, "percent_of_heat": 3.7}, {"branch": 1, "at": "q = (1/7, 0, 0)", "equivalent_wavevectors": 6, "frequency_cm-1": 10, "speed_km_per_s": 1.8, "lifetime_ps": 280, "percent_of_heat": 3.5}, {"branch": 1, "at": "q = (1/7, 0, 1/15)", "equivalent_wavevectors": 12, "frequency_cm-1": 14, "speed_km_per_s": 1.9, "lifetime_ps": 120, "percent_of_heat": 3.1}, {"branch": 3, "at": "q = (0, 0, 1/15)", "equivalent_wavevectors": 2, "frequency_cm-1": 25, "speed_km_per_s": 4.7, "lifetime_ps": 71, "percent_of_heat": 2.2}, {"branch": 2, "at": "q = (1/7, 1/7, 1/15)", "equivalent_wavevectors": 12, "frequency_cm-1": 22, "speed_km_per_s": 2.1, "lifetime_ps": 71, "percent_of_heat": 1.8}], "heat_capacity_weighted_anharmonic_linewidth_percent_of_frequency": 1.3, "cubic_forces_at_classical_thermal_displacements_percent_of_harmonic": 22, "four_phonon_percent_of_heat_carrying_phonons_scattering": 15, "tunnelling_percent_of_conductivity": 2}, "structure": {"cell": {"a": 10.06, "c": 4.294}, "sites": [["Mg", "6h", 0.0701, 0.417, 0.25], ["Se", "6h", 0.0892, 0.6856, 0.25]], "relaxed_in": "r²SCAN+rVV10", "starting_structure": "a calculated one from the Alexandria database"}, "ground_state": {"method": "r²SCAN+rVV10", "program": "dft", "energy_above_hull_meV_per_atom": 120, "magnetic_order": "none"}, "notes_on_the_results": {"notes": ["The conductivity would be 19% higher without four-phonon scattering, and 2% lower in the relaxation-time approximation.", "Our own correction for the longest sound waves, which phono3py's mesh samples poorly, gives 11% of the conductivity.", "The grains' walls are taken to scatter every phonon. The conductivity in grains includes 0.10 W/(m K) of tunnelling, which was calculated again with the walls' scattering added to the modes' widths. The values by axis within one grain include tunnelling.", "By the fitted force constants, the lowest optical mode at Γ is 45 cm⁻¹, moving the atoms mostly perpendicular to c, with 79% of its kinetic energy on Se and 21% on Mg; and the lowest mode of the waves that double the cell, at M, is 23 cm⁻¹, moving the atoms mostly perpendicular to c, with 78% of its kinetic energy on Se and 22% on Mg. Under 40 cm⁻¹ the fit can be off by tens of cm⁻¹, and can hide a weak instability. A mode can be low because its atoms are heavy, so these shares needn't show which atom is held most loosely.", "A separate calculation of its harmonic spectrum, by frozen waves, found no imaginary mode at its own wavevectors.", "The remaining notes are on the crystal's structure and ground state.", "The crystal lies 120 meV per atom above another structure of this formula, a measured one (COD 9008673) in space group Fm-3m."]}, "run_times": {"this_property": ["Drawing of randomly displaced supercells: 1 s on 4 vCPUs (Intel Xeon).", "r²SCAN+rVV10 single point, 92 runs: from 5 s (48 atoms, 4 k-points) to 51 s (60 atoms, 2×2×2 k-mesh) on 16 vCPUs, summing to 23 min.", "r²SCAN+rVV10 single point, 2 runs (36 atoms, 4 k-points): 26 s each on 4 vCPUs (Intel Xeon).", "r²SCAN DFPT permittivity and Born charges with their ground state (12 atoms, 54 k-points, further k-points of its own for the field's response): 23 s on 16 vCPUs (Intel Xeon).", "phono3py and FourPhonon, phonon Boltzmann transport with three-phonon scattering and randomly sampled four-phonon processes, after a fit of force constants to given forces (12 atoms, 735 three-phonon q-points): 2.7 min on 16 vCPUs (Intel Xeon).", "Together these used 7.1 vCPU-hours."]}}